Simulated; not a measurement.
{"formula": "Sr4YbF10", "space_group": "I4/mmm", "property": "optical response and colour of a metal", "method": {"name": "r²SCAN", "program": "dft", "known_error": "In our tests on 21 metals, its reflectance near 633 nm missed the measured one by 4 percentage points in the median, but by 19 to 28 in copper, TiN and AuAl₂, and in an earlier test by 38 in VN."}, "notes": ["The spectrum is that of independent particles, without local fields or spin–orbit coupling. The free electrons' damping isn't calculated, but taken as 0.1 eV. The transitions between bands are smeared by 0.1 eV, and their lifetimes, which would smooth peaks and dips, are left out.", "A reflectance is a flat surface's at normal incidence, and the colour is that of its mirror reflection in daylight. They and ε are means over polarisations. The film is free-standing and has that mean ε, and the sunlight is AM1.5G. The sphere is far smaller than the wavelength, and a value for a range is a mean over photon energy.", "Correlation, which makes the electrons of a narrow f band heavier, is left out, so the real plasma energies are probably lower. r²SCAN misplaces the f levels of Yb, so the transitions from or to them are unreliable.", "The remaining notes are on the crystal's structure and ground state.", "r²SCAN binds trivalent Yb too weakly, by about 0.6 eV for each Yb atom beyond its usual error, and divalent YbCl₂ by 0.4, in our tests against measurement."], "caution": "Some of these results are doubtful; see the notes after them.", "structure": {"cell": {"a": 4.056, "c": 28.747}, "sites": [["Sr", "4e", 0, 0, 0.1993], ["Sr", "4e", 0, 0, 0.4021], ["Yb", "2a", 0, 0, 0], ["F", "4d", 0, 0.5, 0.25], ["F", "8g", 0, 0.5, 0.0471], ["F", "8g", 0, 0.5, 0.1485]], "relaxed_in": "r²SCAN", "starting_structure": "a guess, made by putting other elements into another crystal's structure, and relaxing or resizing it with learned potentials"}, "values": {"unscreened_plasma_energy_of_free_electrons_eV": null, "polarisation_of_plasmon_and_onset": "none, as they are those of the mean ε", "lowest_plasmon_eV": null, "interband_onset_eV": 9.82, "reflectance_percent": {"450 nm": 4, "550 nm": 3, "633 nm": 4, "650 nm": 5}, "permittivity_at_633_nm": {"ε1": 2.1, "ε2": 0.6}, "interband_ε2": {"0.5 eV": 0.1, "0.75 eV": 0.07, "1 eV": 0.05, "1.25 eV": 0.17, "1.5 eV": 0.44, "2 eV": 0.54, "3 eV": 0.0, "5 eV": 0.1}, "colour_CIELAB": {"L*": 21, "a*": 6, "b*": -3, "C*": 7}, "sunlight_absorbed_by_an_opaque_piece_percent": 96, "daylight_through_a_10_nm_film_percent": 97, "width_of_hyperbolic_range_eV": 0.0, "absorption_of_a_small_sphere_in_water_um2_per_um3": {"400 to 700 nm": 1.5, "700 to 1350 nm": 1.3}, "mean_interband_ε2_from_800_to_2500_nm": 0.15}, "ground_state": {"method": "r²SCAN", "program": "dft", "energy_above_hull_meV_per_atom": 5, "magnetic_order": "none"}, "notes_on_the_results": {"notes": ["In this method it is a semimetal, whose few free carriers depend on how the Fermi level is smeared. Their plasma energy comes out about 0.5 eV, which is too rough to count as a value, and the plasmon gets none either.", "Up to 8 eV, the mean ε₂ of the transitions between bands has local peaks of 0.60 at 1.8 eV, 0.27 at 3.9 eV and 0.63 at 6.5 eV. It first reaches 1 at 9.82 eV.", "At 633 nm, depending on the polarisation, it reflects 5% across c and 3% along c, a contrast of 2 points.", "Between 0.5 and 5 eV, a small sphere of it in water absorbs with its most prominent peak at 1.92 eV, where its cross-section for each volume is 3.9 μm² per μm³ and ε is 2.4 + 0.69i for the polarisation that absorbs most. The sphere's plasmon needs ε₁ near −3.5 and a small ε₂.", "The remaining notes are on the crystal's structure and ground state.", "r²SCAN puts ytterbium's filled 4f states too high, which often closes a gap. In that functional the crystal's electrons nearly fill whole bands, so the real one may well be a semiconductor.", "Spin–orbit coupling takes the ground state's density of states at the Fermi level from 0.14 to 0.53 per eV per atom. So large a change may come from a sharp peak, and is then unreliable."]}, "run_times": {"this_property": ["r²SCAN single point with independent-particle optics (15 atoms, 256 k-points, 128-point k-mesh for the optics, 165 bands, k·p interpolation between the k-points): 3.8 min on 4 vCPUs (Intel Xeon)."]}}